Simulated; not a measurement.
{"formula": "Zr2RhZn2In6", "space_group": "P4/mmm", "property": "electric field gradients and quadrupole couplings", "method": {"name": "r²SCAN", "program": "dft", "known_error": "In our tests on 74 crystals, 83 quadrupole couplings of various elements lay typically 10% from the measured ones, and within 25% four times in five, though small ones can be far off."}, "notes": ["The gradients are for atoms at rest. Vzz is the tensor's principal value of largest size. A coupling is the size of eQVzz/h, for the isotope's tabulated quadrupole moment Q (Stone, IAEA, INDC(NDS)-0833, 2021). A site's number counts its element's sites in the structure's order.", "Spin–orbit coupling is left out, which can move the gradients at and beside In. In our tests it moved some heavy elements' by next to nothing, and Bi's in Bi₂Se₃ by over half."], "caution": "Some of these results are doubtful; see the notes after them.", "values": {"sites": {"Zr": {"Vzz_1e21_V_per_m2": -2.49, "asymmetry": 0.0, "isotope": "91Zr", "quadrupole_coupling_size_MHz": 10.6, "highest_NQR_line_MHz": 3.19}, "Rh": {"Vzz_1e21_V_per_m2": 2.01, "asymmetry": 0.0}, "Zn": {"Vzz_1e21_V_per_m2": 4.82, "asymmetry": 0.13, "isotope": "67Zn", "quadrupole_coupling_size_MHz": 14.2, "highest_NQR_line_MHz": 4.25}, "In1": {"Vzz_1e21_V_per_m2": 12.8, "asymmetry": 0.0, "Vzz_axis": "along c", "isotope": "115In", "quadrupole_coupling_size_MHz": 239, "highest_NQR_line_MHz": 39.9}, "In2": {"Vzz_1e21_V_per_m2": 19.0, "asymmetry": 0.54, "Vzz_axis": "at right angles to c", "isotope": "115In", "quadrupole_coupling_size_MHz": 355, "highest_NQR_line_MHz": 57.8}}}, "structure": {"cell": {"a": 4.407, "c": 11.49}, "sites": [["Zr", "2g", 0, 0, 0.3247], ["Rh", "1a", 0, 0, 0], ["Zn", "2e", 0, 0.5, 0.5], ["In", "2h", 0.5, 0.5, 0.336], ["In", "4i", 0, 0.5, 0.1349]], "relaxed_in": "r²SCAN", "starting_structure": "a calculated one, made by putting other elements into a structure from the Materials Project or the Crystallography Open Database and relaxing it with the learned potential PET-OMat"}, "ground_state": {"method": "r²SCAN", "program": "dft", "energy_above_hull_meV_per_atom": 13, "magnetic_order": "none"}, "notes_on_the_results": {"notes": ["At In2, a coarser mesh of k-points changes the gradient by 5%.", "By Löwdin's projections, In1's p orbital along the axis of Vzz holds 0.74 electrons, and the two across it 0.90 each on average; In2's p orbital along the axis of Vzz holds 0.55 electrons, and the two across it 0.75 each on average. These counts move charge from anions to cations, so they compare only between sites with like neighbours, and to about 0.03 electron. In our tests such counts followed large changes of a gradient, but not always those of about 10%.", "At Zr, Rh and Zn, a coarser mesh of k-points may change the gradient by up to a quarter, or by 0.04 × 10²¹ V/m² where it is small."]}, "run_times": {"this_property": ["r²SCAN single point with electric field gradients (11 atoms, 800 k-points): 12 s on 16 vCPUs (AMD EPYC).", "r²SCAN single point with electric field gradients (11 atoms, 384 k-points): 19 s on 4 vCPUs (AMD EPYC).", "r²SCAN single point (11 atoms, 384 k-points): 51 s on 4 vCPUs (AMD EPYC).", "Together these used 7.9 vCPU-minutes."]}}